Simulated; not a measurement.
{"formula": "LaYO2Se", "space_group": "P2_1/m", "property": "relaxed structure and formation energy", "method": {"name": "r²SCAN", "program": "dft", "known_error": "On oxides and halides in our tests, it missed measured formation enthalpies by 0.07 eV per atom and volumes by 1% on average. Its competing phases and elements may have used one too. Put on one zero, their energies agreed within 0.13 meV per atom in nine of ten, but about one magnetic run in fifty ended in another state."}, "notes": ["A learned potential took the relaxation's first steps, and DFT finished it. No distortion of lower symmetry was looked for, except any that an order of spins or orbitals brings, so the crystal may be unstable against one.", "The hull is built from a list of measured and predicted phases of these elements, in the same method. Most of those were relaxed by a learned potential and then loosely by DFT, which in a few left the potential's cell as it was.", "In our tests the cohesive energies of 22 transition metals missed by 0.4 eV per atom on average, and a compound carries its elements' errors in proportion.", "A label such as O1 counts that element's sites, in the structure's order.", "Our list of phases has no other structure of this formula, so none was compared.", "The gap in r²SCAN is typically 20 to 30% too narrow, by our tests."], "values": {"formation_energy_eV_per_atom": -3.392, "energy_above_hull_meV_per_atom": 16, "cohesive_energy_eV_per_atom": 6.64, "band_gap_eV": 2.88, "gap_is_direct": false, "least_direct_gap_eV": 3.26, "density_g_per_cm3": 5.53, "volume_Å3_per_atom": 20.33, "magnetic_order": "none", "dimensions_of_bonding": 3, "is_polar": false, "nearest_neighbours_Å": {"Y–O": 2.22, "La–O": 2.34, "Y–Se": 2.97}, "neighbours": {"La": "4 O (2 at 2.34, 1 at 2.40 and 1 at 2.42 Å) and 3 Se (1 at 3.13 and 2 at 3.30 Å) [1 more Se at 4.07 Å]", "Y": "4 O (2 at 2.22 and 2 at 2.28 Å) and 3 Se (1 at 2.97 and 2 at 3.31 Å)", "O1": "1 Y at 2.22 Å and 3 La (2 at 2.34 and 1 at 2.40 Å)", "O2": "3 Y (1 at 2.22 and 2 at 2.28 Å) and 1 La at 2.42 Å", "Se": "3 Y (1 at 2.97 and 2 at 3.31 Å) and 3 La (1 at 3.13 and 2 at 3.30 Å)"}, "shortest_distances_of_other_pairs_Å": {"Y–Y": 3.57, "La–Y": 3.65, "La–La": 3.72}, "lowest_mixture_of_other_formulas": [{"formula": "La2O2Se", "space_group": "P-3m1", "share_of_atoms": 0.5, "formation_energy_eV_per_atom": -3.395, "structure_is_from": "the Materials Project"}, {"formula": "Y2O2Se", "space_group": "P-3m1", "share_of_atoms": 0.5, "formation_energy_eV_per_atom": -3.421, "structure_is_from": "the Materials Project"}], "energy_above_that_mixture_meV_per_atom": 16}, "structure": {"cell": {"a": 6.674, "b": 4.107, "c": 7.815, "beta": 108.38}, "sites": [["La", "2e", 0.1919, 0.25, 0.4282], ["Y", "2e", 0.1709, 0.25, 0.9204], ["O", "2e", 0.9855, 0.25, 0.6299], ["O", "2e", 0.9853, 0.25, 0.1117], ["Se", "2e", 0.549, 0.25, 0.2466]], "relaxed_in": "r²SCAN", "before_relaxation": {"source": "a calculated one from the Alexandria database", "space_group": "P2_1/m", "cell": {"a": 6.699, "b": 4.128, "c": 7.848, "beta": 108.29}, "sites": [["La", "2e", 0.1911, 0.25, 0.4278], ["Y", "2e", 0.1722, 0.25, 0.92], ["O", "2e", 0.9844, 0.25, 0.6281], ["O", "2e", 0.9866, 0.25, 0.1133], ["Se", "2e", 0.5486, 0.25, 0.2463]]}}, "notes_on_the_results": {"notes": ["Through its 4 O and 3 Se, La shares a face with 1 Y, edges with 6 La and 3 Y, and corners with 6 Y. Through its 4 O and 3 Se, Y shares a face with 1 La, edges with 3 La and 6 Y, and corners with 6 La.", "The formation energy is relative to double hcp La, hcp Y (ferromagnetic in r²SCAN, unlike the real metal; the moments lower that metal by about 40 meV per Y atom), O₂ molecules and trigonal Se.", "No moments survive from a start with parallel spins.", "The band gap is indirect, from the zone-boundary point k = (0.5, 0, −0.5) to a point near k = (0.5, 0.42, −0.5). The least direct gap lies at a point near k = (0.46, 0, −0.07). Here k is in the reciprocal axes of the conventional cell."]}, "run_times": {"relaxation_and_ground_state": ["The learned potential PET-MAD, first guess at the structure, which DFT may not use (10 atoms): 16 s on 4 vCPUs (AMD EPYC).", "r²SCAN single point, 2 runs (10 atoms): 11 s (50 k-points, spin-polarised) and 16 s (200 k-points) on 4 vCPUs (AMD EPYC).", "r²SCAN relaxation (10 atoms, 50 k-points, 5 steps): 20 s on 4 vCPUs (AMD EPYC).", "r²SCAN single point with band energies (10 atoms, 50 k-points, bands at 118 k-points): 8 s on 16 vCPUs (AMD EPYC).", "r²SCAN single point with band energies, 2 runs (10 atoms, 50 k-points): 9 s (bands at 20 k-points) and 11 s (bands at 47 k-points) on 4 vCPUs (AMD EPYC).", "Together these used 7.7 vCPU-minutes."]}}